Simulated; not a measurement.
{"formula": "C17H17NO4Zn", "space_group": "C2", "property": "point defect", "of": {"defect": "O vacancy", "site": ["O", "4c", 0.207, 0.3258, 0.3283]}, "method": {"name": "r²SCAN+rVV10 supercell at one k-point, searched from several starting structures in PBEsol, corrected for its size, and set against HSE06's band edges", "program": "VASP 6.6.1, with our DFT code for the band edges and the permittivity, and pydefect 0.10.1 for the correction", "known_error": "Seven anion vacancies' levels were 0.6 eV from measured ones on average; formation energies were 0.5 eV off for Schottky and Frenkel pairs, nearly all in halides, and a like calculation of neutral oxygen vacancies was 0.8 eV off."}, "notes": ["Only the nearest neighbours are listed, so longer bonds may be left out.", "The remaining notes are on the crystal's structure and ground state.", "The gap in r²SCAN+rVV10 is typically 20 to 30% too narrow, by our tests."], "caution": "Some of these results are doubtful; see the notes after them.", "values": {"stable_charges": null, "transition_levels": null, "formation_energy_with_fermi_level_at_valence_band_top_eV": null, "formation_energy_with_fermi_level_in_mid_gap_eV": null}, "structure": {"cell": {"a": 32.761, "b": 6.404, "c": 7.316, "beta": 90.54}, "sites": [["N", "4c", 0.1713, -0.0063, 0.1531], ["H", "4c", -0.0089, 0.7253, 0.2815], ["H", "4c", 0.0201, 0.0431, 0.1388], ["H", "4c", 0.0181, 0.3895, 0.7997], ["H", "4c", 0.0361, 0.064, 0.634], ["H", "4c", 0.038, 0.46, 0.4181], ["H", "4c", 0.072, 0.5922, 0.9595], ["H", "4c", 0.0937, 0.0997, 0.1354], ["H", "4c", 0.1065, 0.9314, 0.6452], ["H", "4c", 0.1123, 0.515, 0.4131], ["H", "4c", 0.1435, 0.4611, 0.9633], ["H", "4c", 0.1456, 0.813, 0.9369], ["H", "4c", 0.1568, 0.1338, 0.1605], ["H", "4c", 0.1623, 0.9002, 0.422], ["H", "4c", 0.17, 0.6964, 0.2669], ["H", "4c", 0.1818, 0.0299, 0.695], ["H", "4c", 0.1941, 0.2114, 0.8677], ["H", "4c", 0.2026, 0.5557, 0.514], ["Zn", "4c", 0.2328, 0.0557, 0.2352], ["C", "4c", 0.0239, 0.7485, 0.279], ["C", "4c", 0.0401, 0.927, 0.1997], ["C", "4c", 0.0494, 0.3346, 0.7994], ["C", "4c", 0.0501, 0.6005, 0.3557], ["C", "4c", 0.0593, 0.1509, 0.7083], ["C", "4c", 0.0821, 0.9585, 0.198], ["C", "4c", 0.0796, 0.4479, 0.8897], ["C", "4c", 0.0921, 0.6313, 0.3529], ["C", "4c", 0.0992, 0.0775, 0.7128], ["C", "4c", 0.1085, 0.8112, 0.2742], ["C", "4c", 0.1196, 0.3744, 0.8926], ["C", "4c", 0.1297, 0.187, 0.8067], ["C", "4c", 0.1541, 0.8453, 0.2847], ["C", "4c", 0.1716, 0.0945, 0.8252], ["C", "4c", 0.1718, 0.9145, 0.9654], ["C", "4c", 0.2106, 0.7873, 0.9394], ["C", "4c", 0.2212, 0.4267, 0.4618], ["O", "4c", 0.207, 0.3258, 0.3283], ["O", "4c", 0.2103, 0.6599, 0.8086], ["O", "4c", 0.2409, 0.8207, 0.0415], ["O", "4c", 0.2451, 0.8898, 0.4597]], "relaxed_in": "r²SCAN+rVV10", "starting_structure": "a measured one from the Crystallography Open Database"}, "ground_state": {"method": "r²SCAN+rVV10", "program": "our DFT code", "energy_above_hull_meV_per_atom": 150, "magnetic_order": "none"}, "notes_on_the_results": {"notes": ["Charges from +2 to −2 were calculated, in a supercell of 160 atoms whose images lie 9.7 Å apart. There, at one mean-value k-point, away from Γ, VASP relaxed eleven defect structures with PBEsol, and then, with r²SCAN+rVV10, the best at each charge that the defect held. A relaxation stops, often at its first step in the second functional, once it is predicted to gain under 4 meV more in the first or 8 meV in the second, and that gain is counted. One that runs out of steps may have up to 50 meV left. The size correction (after Kumagai and Oba) uses a static permittivity of 3.2 to 3.5 by axis. Of two sites it is on the one that is lowest at a charge of 0, by 0.06 eV in PBEsol. Its other charges were started only there, and on another site its levels may differ. Of the four sites that O has, only three were calculated.", "The band edges are HSE06's, by our DFT code, 5.1 eV apart. Aligned by the mean electrostatic potential, HSE06's valence-band top lies 0.84 eV below r²SCAN+rVV10's, and its conduction-band bottom 0.41 eV above r²SCAN+rVV10's, whose gap is 3.90 eV with the supercell's settings. Unless it is said below, a deep level stays put while those edges move, so its depth changes by that edge's shift.", "The defect's levels aren't settled, since at a charge of +2 and −1 a run didn't finish or didn't settle.", "The study goes on without counting those runs of the defect, so none of the numbers below is settled. That leaves no calculated state at a charge of +2, though one there may be stable. It may lie far lower, so any formation energy below may be far too high, and any charge beyond those that were calculated is a guess. As the Fermi level rises through the gap, the defect's charge goes from +1 to 0, then −1. (+1/0) lies 1.32 eV above the valence-band top and 3.83 eV below the conduction-band bottom. (0/−1) lies 4.81 eV above the valence-band top and 0.34 eV below the conduction-band bottom.", "At a charge of 0, its nearest C (at first 1.26 Å away) moves about 0.25 Å inwards. At a charge of −1, with one unpaired electron and 51% of the atoms' spin on one C, one H atom nearby moves 1.0 Å towards the site, and then has 1 C at 1.12 Å. At a charge of +1, with one unpaired electron and 67% of the atoms' spin on one C and one O, one H atom nearby moves 1.0 Å towards the site, and then has 1 C at 1.12 Å.", "Formation energy, not settled: 2.05 eV with the Fermi level in mid-gap (0.73 eV at the valence-band top and 1.71 eV at the conduction-band bottom), with a chemical potential, counted from the element at 0 K, of −2.56 eV for O, in equilibrium with elemental C, solid CH₄ from the Materials Project, solid H₂O from the Materials Project and solid NH₃·H₂O. By these energies the crystal can't form from H₂, N₂ and O₂ at 1000 K and 1 bar (−0.71 eV for H, −1.03 eV for N and −1.10 eV for O), so, of the growths that its competing phases allow, the one that needs the least of those gases is taken, whether or not it is the best. These energies put the crystal 150 meV per atom above its competing phases of other formulas, so it is taken as level with them, which narrows the chemical potentials' range or fixes them.", "At a charge of +1 the defect can capture an electron from the conduction-band bottom, which frees 3.83 eV. Its luminescence isn't settled, since its levels aren't, so these numbers are only for information. The atoms then move, by 4.7 amu^½ Å in mass-weighted distance, and give 1.38 eV to phonons, so the emission peaks at 2.44 eV. Of that relaxation, 0.13 eV is the correction for the cell's size, mostly for the ions' polarisation beyond it. The motion and its forces are only those within the cell. By the forces that set off that motion, the phonons' mean energy is 115 meV, and so the Huang–Rhys factor is 12. That makes the band 0.94 eV wide at half its height in the cold, and 0.95 eV at 300 K. The two states' parabolas cross 1.1 eV up, which is the classical barrier to capture without light. Any error in HSE06's gap passes into these energies.", "At a charge of +2 and −1 at least one starting structure didn't settle, or rearranged the whole cell, and is left out. It didn't settle on every site, so a lower one may have been missed.", "The remaining notes are on the crystal's structure and ground state.", "Its volume ends 6% smaller than in the measured structure from which it began. The calculation leaves out thermal and zero-point expansion."]}, "run_times": {"this_property": ["Our DFT code, r²SCAN single point, 2 runs (80 atoms): 13 s (20 k-points) and 25 s (60 k-points) on 16 vCPUs (AMD EPYC).", "Our DFT code, r²SCAN single point with band energies, 3 runs (80 atoms): from 18 s (20 k-points, bands at 10 k-points) to 29 s (20 k-points, bands at 37 k-points) on 16 vCPUs, summing to 71 s.", "Our DFT code, HSE06 single point with band energies (80 atoms, 9 k-points, bands at 2 k-points): 5.7 min on 16 vCPUs (Intel Xeon).", "Our DFT code, r²SCAN DFPT Γ-point phonons, permittivity and Born charges with their ground state (80 atoms, 20 k-points, further k-points of its own for the field's response): 20 min on 16 vCPUs (Intel Xeon).", "pydefect, finite-size charge corrections, 10 runs: 2 to 3 s each on 4 vCPUs, summing to 27 s.", "Its runs, timed or not, include those on the perfect crystal, and any on an element, but not those behind its hull of competing phases."]}}